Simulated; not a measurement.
{"formula": "Y3Si", "space_group": "Pnma", "property": "shifts of the vibrations at Γ with pressure", "method": {"name": "harmonic modes at Γ, from force constants by displacements in r²SCAN, in cells with 2% less and more volume, with the shape and atoms relaxed, in the same magnetic order", "program": "The DFT code, with our own scripts for the modes and their slopes", "known_error": "In our only test on a metal, Sb, the slope was nearly twice the measured one, while in 14 insulators without moments, half of 62 measured slopes, all under 10 cm⁻¹ per GPa, were met within 0.4."}, "notes": ["A Grüneisen parameter is −d ln ν/d ln V, and a slope is that times the frequency over the bulk modulus, both at zero pressure and 0 K.", "In our tests, two codes' Grüneisen parameters differed by up to 0.15 for lines above 170 cm⁻¹, and mostly by up to 0.4 for those from 90 to 150, and none under 90 was compared. For a line near 90 cm⁻¹ that pressure softens fast, they were −5.9 and −4.4.", "In our tests on 20 non-magnetic metals in r²SCAN, 1.5 times the k-points along each axis changed the highest line's Grüneisen parameter by 3% or less in 18, and by 10 and 14% in the other two.", "The k-points can move a metal's low modes far: in our tests a denser mesh raised one by half in one metal, and made a large imaginary one real in another.", "The remaining notes are on the crystal's structure and ground state.", "r²SCAN can give a metal moments that are too large, or that the real one lacks, and can choose the wrong order."], "caution": "Some of these results are doubtful; see the notes after them.", "structure": {"cell": {"a": 7.669, "b": 9.226, "c": 6.348}, "sites": [["Y", "4c", 0.0331, 0.25, 0.1347], ["Y", "8d", 0.1769, 0.0578, 0.6516], ["Si", "4c", 0.376, 0.25, 0.9346]], "relaxed_in": "r²SCAN", "starting_structure": "a calculated one from the Open Quantum Materials Database"}, "values": {"highest_mode_slope_cm-1_per_GPa": 5.4, "highest_mode_gruneisen_parameter": 1.07, "least_gruneisen_parameter_of_modes_from_50_cm-1": -0.6, "modes": [{"frequency_cm-1": 62, "symmetry": "B1g", "allowed_in": "Raman", "gruneisen_parameter": -0.6, "slope_cm-1_per_GPa": -0.7, "kinetic_energy_and_motion": "Y 100%"}, {"frequency_cm-1": 63, "symmetry": "B3g", "allowed_in": "Raman", "gruneisen_parameter": -0.2, "slope_cm-1_per_GPa": -0.2, "kinetic_energy_and_motion": "Y 97%"}, {"frequency_cm-1": 69, "symmetry": "B1u", "allowed_in": "infrared", "gruneisen_parameter": 1.2, "slope_cm-1_per_GPa": 1.5, "kinetic_energy_and_motion": "Y 90%"}, {"frequency_cm-1": 73, "symmetry": "Ag", "allowed_in": "Raman", "gruneisen_parameter": 0.2, "slope_cm-1_per_GPa": 0.3, "kinetic_energy_and_motion": "Y 98%"}, {"frequency_cm-1": 78, "symmetry": "Au", "allowed_in": "neither Raman nor infrared", "gruneisen_parameter": 0.2, "slope_cm-1_per_GPa": 0.3, "kinetic_energy_and_motion": "Y 98%"}, {"frequency_cm-1": 84, "symmetry": "B2g", "allowed_in": "Raman", "gruneisen_parameter": 1.2, "slope_cm-1_per_GPa": 1.8, "kinetic_energy_and_motion": "Y 98%"}, {"frequency_cm-1": 96, "symmetry": "Au", "allowed_in": "neither Raman nor infrared", "gruneisen_parameter": 1.9, "slope_cm-1_per_GPa": 3.2, "kinetic_energy_and_motion": "Y 96%"}, {"frequency_cm-1": 101, "symmetry": "B1g", "allowed_in": "Raman", "gruneisen_parameter": 1.6, "slope_cm-1_per_GPa": 2.9, "kinetic_energy_and_motion": "Y 97%"}, {"frequency_cm-1": 102, "symmetry": "B2g", "allowed_in": "Raman", "gruneisen_parameter": 1.2, "slope_cm-1_per_GPa": 2.1, "kinetic_energy_and_motion": "Y 83%, Si 17%"}, {"frequency_cm-1": 103, "symmetry": "Ag", "allowed_in": "Raman", "gruneisen_parameter": 1.3, "slope_cm-1_per_GPa": 2.3, "kinetic_energy_and_motion": "Y 98%"}, {"frequency_cm-1": 105, "symmetry": "B3g", "allowed_in": "Raman", "gruneisen_parameter": 1.7, "slope_cm-1_per_GPa": 3.2, "kinetic_energy_and_motion": "Y 99%"}, {"frequency_cm-1": 110, "symmetry": "B2u", "allowed_in": "infrared", "gruneisen_parameter": 0.5, "slope_cm-1_per_GPa": 0.9, "kinetic_energy_and_motion": "Y 99%"}, {"frequency_cm-1": 112, "symmetry": "B3u", "allowed_in": "infrared", "gruneisen_parameter": 1.5, "slope_cm-1_per_GPa": 2.9, "kinetic_energy_and_motion": "Y 99%"}, {"frequency_cm-1": 114, "symmetry": "Ag", "allowed_in": "Raman", "gruneisen_parameter": 0.8, "slope_cm-1_per_GPa": 1.6, "kinetic_energy_and_motion": "Y 90%"}, {"frequency_cm-1": 116, "symmetry": "Au", "allowed_in": "neither Raman nor infrared", "gruneisen_parameter": 1.2, "slope_cm-1_per_GPa": 2.4, "kinetic_energy_and_motion": "Y 98%"}, {"frequency_cm-1": 122, "symmetry": "B2g", "allowed_in": "Raman", "gruneisen_parameter": 0.4, "slope_cm-1_per_GPa": 0.8, "kinetic_energy_and_motion": "Y 94%"}, {"frequency_cm-1": 122, "symmetry": "B1g", "allowed_in": "Raman", "gruneisen_parameter": 1.4, "slope_cm-1_per_GPa": 3.0, "kinetic_energy_and_motion": "Y 99%"}, {"frequency_cm-1": 123, "symmetry": "B1u", "allowed_in": "infrared", "gruneisen_parameter": 0.9, "slope_cm-1_per_GPa": 2.0, "kinetic_energy_and_motion": "Y 98%"}, {"frequency_cm-1": 126, "symmetry": "Au", "allowed_in": "neither Raman nor infrared", "gruneisen_parameter": 0.8, "slope_cm-1_per_GPa": 1.7, "kinetic_energy_and_motion": "Y 99%"}, {"frequency_cm-1": 128, "symmetry": "B3g", "allowed_in": "Raman", "gruneisen_parameter": 1.1, "slope_cm-1_per_GPa": 2.4, "kinetic_energy_and_motion": "Y 88%"}, {"frequency_cm-1": 129, "symmetry": "B2g", "allowed_in": "Raman", "gruneisen_parameter": 1.7, "slope_cm-1_per_GPa": 3.8, "kinetic_energy_and_motion": "Y 99%"}, {"frequency_cm-1": 132, "symmetry": "B2u", "allowed_in": "infrared", "gruneisen_parameter": 1.3, "slope_cm-1_per_GPa": 3.0, "kinetic_energy_and_motion": "Y 100%"}, {"frequency_cm-1": 133, "symmetry": "B1u", "allowed_in": "infrared", "gruneisen_parameter": 1.5, "slope_cm-1_per_GPa": 3.5, "kinetic_energy_and_motion": "Y 98%"}, {"frequency_cm-1": 136, "symmetry": "B3u", "allowed_in": "infrared", "gruneisen_parameter": 1.2, "slope_cm-1_per_GPa": 2.8, "kinetic_energy_and_motion": "Y 99%"}, {"frequency_cm-1": 136, "symmetry": "Ag", "allowed_in": "Raman", "gruneisen_parameter": 0.8, "slope_cm-1_per_GPa": 1.9, "kinetic_energy_and_motion": "Y 90%"}, {"frequency_cm-1": 139, "symmetry": "B1g", "allowed_in": "Raman", "gruneisen_parameter": 1.3, "slope_cm-1_per_GPa": 3.1, "kinetic_energy_and_motion": "Y 100%"}, {"frequency_cm-1": 142, "symmetry": "B3u", "allowed_in": "infrared", "gruneisen_parameter": 1.3, "slope_cm-1_per_GPa": 3.1, "kinetic_energy_and_motion": "Y 97%"}, {"frequency_cm-1": 143, "symmetry": "Ag", "allowed_in": "Raman", "gruneisen_parameter": 0.9, "slope_cm-1_per_GPa": 2.3, "kinetic_energy_and_motion": "Y 98%"}, {"frequency_cm-1": 150, "symmetry": "B3g", "allowed_in": "Raman", "gruneisen_parameter": 1.3, "slope_cm-1_per_GPa": 3.3, "kinetic_energy_and_motion": "Y 98%"}, {"frequency_cm-1": 154, "symmetry": "B2u", "allowed_in": "infrared", "gruneisen_parameter": -0.4, "slope_cm-1_per_GPa": -1.0, "kinetic_energy_and_motion": "Y 98%"}, {"frequency_cm-1": 156, "symmetry": "B3u", "allowed_in": "infrared", "gruneisen_parameter": 1.3, "slope_cm-1_per_GPa": 3.5, "kinetic_energy_and_motion": "Y 95%"}, {"frequency_cm-1": 160, "symmetry": "B1u", "allowed_in": "infrared", "gruneisen_parameter": 0.9, "slope_cm-1_per_GPa": 2.4, "kinetic_energy_and_motion": "Y 97%"}, {"frequency_cm-1": 175, "symmetry": "B2g", "allowed_in": "Raman", "gruneisen_parameter": 1.23, "slope_cm-1_per_GPa": 3.8, "kinetic_energy_and_motion": "Y 99%"}, {"frequency_cm-1": 228, "symmetry": "B3u", "allowed_in": "infrared", "gruneisen_parameter": 1.09, "slope_cm-1_per_GPa": 4.3, "kinetic_energy_and_motion": "Si 91%; stretches Y–Si"}, {"frequency_cm-1": 230, "symmetry": "Ag", "allowed_in": "Raman", "gruneisen_parameter": 1.25, "slope_cm-1_per_GPa": 5.0, "kinetic_energy_and_motion": "Si 86%; stretches Y–Si"}, {"frequency_cm-1": 236, "symmetry": "B2g", "allowed_in": "Raman", "gruneisen_parameter": 1.19, "slope_cm-1_per_GPa": 4.9, "kinetic_energy_and_motion": "Si 78%, Y 22%; stretches Y–Si"}, {"frequency_cm-1": 237, "symmetry": "B1u", "allowed_in": "infrared", "gruneisen_parameter": 1.27, "slope_cm-1_per_GPa": 5.2, "kinetic_energy_and_motion": "Si 78%, Y 22%; stretches Y–Si"}, {"frequency_cm-1": 237, "symmetry": "B1g", "allowed_in": "Raman", "gruneisen_parameter": 1.96, "slope_cm-1_per_GPa": 8.2, "kinetic_energy_and_motion": "Si 96%; stretches Y–Si"}, {"frequency_cm-1": 243, "symmetry": "Au", "allowed_in": "neither Raman nor infrared", "gruneisen_parameter": 1.83, "slope_cm-1_per_GPa": 7.8, "kinetic_energy_and_motion": "Si 91%; stretches Y–Si"}, {"frequency_cm-1": 244, "symmetry": "B3g", "allowed_in": "Raman", "gruneisen_parameter": 2.08, "slope_cm-1_per_GPa": 8.9, "kinetic_energy_and_motion": "Si 83%, Y 17%; stretches Y–Si"}, {"frequency_cm-1": 245, "symmetry": "B2u", "allowed_in": "infrared", "gruneisen_parameter": 1.7, "slope_cm-1_per_GPa": 7.3, "kinetic_energy_and_motion": "Si 88%; stretches Y–Si"}, {"frequency_cm-1": 281, "symmetry": "Ag", "allowed_in": "Raman", "gruneisen_parameter": 1.23, "slope_cm-1_per_GPa": 6.0, "kinetic_energy_and_motion": "Si 87%; stretches Y–Si"}, {"frequency_cm-1": 284, "symmetry": "B3u", "allowed_in": "infrared", "gruneisen_parameter": 1.18, "slope_cm-1_per_GPa": 5.9, "kinetic_energy_and_motion": "Si 88%; stretches Y–Si"}, {"frequency_cm-1": 289, "symmetry": "B2g", "allowed_in": "Raman", "gruneisen_parameter": 1.08, "slope_cm-1_per_GPa": 5.4, "kinetic_energy_and_motion": "Si 95%; stretches Y–Si"}, {"frequency_cm-1": 290, "symmetry": "B1u", "allowed_in": "infrared", "gruneisen_parameter": 1.07, "slope_cm-1_per_GPa": 5.4, "kinetic_energy_and_motion": "Si 95%; stretches Y–Si"}], "bulk_modulus_GPa": 57, "percent_change_of_axes_for_1_percent_of_volume": {"a": 0.21, "b": 0.38, "c": 0.41}}, "ground_state": {"method": "r²SCAN", "program": "dft", "energy_above_hull_meV_per_atom": 24, "magnetic_order": "ferromagnetic", "kind_of_order_is_decided_in_this_method": false}, "notes_on_the_results": {"notes": ["If it's really a metal, free electrons largely hide the infrared lines.", "Its harmonic spectrum, by frozen waves, has a mode of 325i cm⁻¹ at Γ. Harmonic force constants are symmetric, but those from this crystal's frozen waves depart from that by up to 0.77 eV/Å², where under 0.01 is usual. So the waves' forces are unsound, perhaps because the electrons didn't keep one state as the atoms moved, and they don't show whether the crystal would distort. The same may have spoilt the numbers here. r²SCAN can invent an imaginary mode in a magnetic metal: in our test it gave a stable ferromagnet (hcp Co) a large one, in two programs. In those waves only one wavevector has an imaginary mode, as in that test, so it may well be invented, and the same error may be in the other modes.", "The remaining notes are on the crystal's structure and ground state.", "The magnetic order is undecided, since the lowest states are too close to rank with confidence."]}, "run_times": {"this_property": ["r²SCAN relaxation in a fixed cell, 6 runs (16 atoms, 200 k-points, spin-polarised): from 45 s (2 steps) to 81 s (4 steps) on 16 vCPUs (AMD EPYC), summing to 6.2 min.", "r²SCAN finite-difference Γ-point phonons with their ground state, 3 runs (16 atoms, 200 k-points, spin-polarised): 15 to 30 min each on 16 vCPUs, summing to 65 min.", "Together these used 19 vCPU-hours."]}}